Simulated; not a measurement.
{"formula": "Y2W2O9", "space_group": "P-1", "property": "relaxed structure and formation energy", "method": {"name": "r²SCAN", "program": "dft", "known_error": "On oxides and halides in our tests, it missed measured formation enthalpies by 0.07 eV per atom and volumes by 1% on average. Its competing phases and elements may have used any of our builds. Put on one zero, their energies agreed within 0.13 meV per atom in nine of ten, but about one magnetic run in fifty ended in another state."}, "notes": ["A learned potential took the relaxation's first steps, and DFT finished it. No distortion of lower symmetry was looked for, except any that an order of spins or orbitals brings, so the crystal may be unstable against one.", "The values with spin–orbit coupling rest on a further run, with no atom moved. All the others leave it out.", "The hull is built from a list of measured and predicted phases of these elements, in the same method. Most of those were relaxed by a learned potential and then loosely by DFT, which in a few left the potential's cell as it was.", "In our tests the cohesive energies of 22 transition metals missed by 0.4 eV per atom on average, and a compound carries its elements' errors in proportion.", "A label such as Y1 counts that element's sites, in the structure's order.", "The formation energy is relative to hcp Y (ferromagnetic in r²SCAN, unlike the real metal; the moments lower that metal by about 40 meV per Y atom), bcc W and O₂ molecules.", "The relaxed crystal is itself among the listed phases, one from the Materials Project.", "In a wide-gap oxide of Ti, V, Nb, Ta, Mo or W, the gap in r²SCAN is typically 0 to 15% below the measured edge of absorption, by our tests."], "structure": {"cell": {"a": 6.655, "b": 7.011, "c": 7.319, "alpha": 71.07, "beta": 84.46, "gamma": 82.77}, "sites": [["Y", "2i", 0.115, 0.2855, 0.3795], ["Y", "2i", 0.3508, 0.7381, 0.8445], ["W", "2i", 0.227, 0.2655, 0.9451], ["W", "2i", 0.3416, 0.7933, 0.3661], ["O", "2i", 0.0047, 0.7573, 0.9058], ["O", "2i", 0.1342, 0.6451, 0.3753], ["O", "2i", 0.1736, 0.4913, 0.7473], ["O", "2i", 0.1847, 0.9096, 0.5441], ["O", "2i", 0.2349, 0.0583, 0.8519], ["O", "2i", 0.3172, 0.4303, 0.0895], ["O", "2i", 0.3516, 0.0687, 0.2201], ["O", "2i", 0.4585, 0.303, 0.4685], ["O", "2i", 0.4645, 0.741, 0.1412]], "relaxed_in": "r²SCAN", "before_relaxation": {"source": "a calculated one from the Materials Project", "space_group": "P-1", "cell": {"a": 6.735, "b": 7.129, "c": 7.465, "alpha": 70.76, "beta": 84.35, "gamma": 82.61}, "sites": [["Y", "2i", 0.1155, 0.2869, 0.375], ["Y", "2i", 0.3468, 0.7396, 0.8465], ["W", "2i", 0.2325, 0.2638, 0.9457], ["W", "2i", 0.3408, 0.7929, 0.3682], ["O", "2i", 0.0039, 0.7645, 0.9066], ["O", "2i", 0.1331, 0.6418, 0.3815], ["O", "2i", 0.1712, 0.497, 0.7526], ["O", "2i", 0.1854, 0.9118, 0.5431], ["O", "2i", 0.2394, 0.0629, 0.8429], ["O", "2i", 0.3179, 0.4296, 0.0912], ["O", "2i", 0.3521, 0.0698, 0.2172], ["O", "2i", 0.4569, 0.3047, 0.4674], ["O", "2i", 0.4612, 0.7389, 0.1403]]}}, "values": {"formation_energy_eV_per_atom": -2.981, "energy_above_hull_meV_per_atom": 42, "cohesive_energy_eV_per_atom": 6.81, "band_gap_eV": 3.45, "gap_is_direct": true, "least_direct_gap_eV": 3.45, "density_g_per_cm3": 7.16, "volume_Å3_per_atom": 12.3, "magnetic_order": "none", "formation_energy_with_spin_orbit_eV_per_atom": -2.973, "band_gap_with_spin_orbit_eV": 3.42, "least_direct_gap_with_spin_orbit_eV": 3.42, "dimensions_of_bonding": 3, "is_polar": false, "nearest_neighbours_Å": {"W–O": 1.79, "Y–O": 2.3}, "neighbours": {"Y1": "9 O at 2.38 to 2.53 Å", "Y2": "9 O at 2.30 to 2.59 Å [1 more O at 3.40 Å]", "W1": "6 O at 1.79 to 2.21 Å [WO₆ octahedron, uneven bonds, angles 69 to 106°]", "W2": "5 O at 1.80 to 1.91 Å [WO₅ trigonal bipyramid]", "O1, O2, O3 and O8": "1 W at 1.79 to 1.81 Å and 2 Y at 2.30 to 2.59 Å", "O4 and O6": "1 W at 1.91 to 1.98 Å and 3 Y at 2.34 to 2.52 Å", "O5": "1 W at 1.79 Å and 1 Y at 2.30 Å", "O7": "2 W at 1.89 and 2.21 Å (134° apart) and 2 Y at 2.46 and 2.52 Å", "O9": "2 W at 1.89 and 2.09 Å (127° apart) and 1 Y at 2.37 Å"}, "shortest_distances_of_other_pairs_Å": {"Y–W": 3.24, "W–W": 3.56, "Y–Y": 3.69}, "lowest_mixture_of_other_formulas": [{"formula": "Y2W3O12", "space_group": "C2/c", "share_of_atoms": 0.654, "formation_energy_eV_per_atom": -2.866, "structure_is_by_analogy": true}, {"formula": "Y2WO6", "space_group": "P2/c", "share_of_atoms": 0.346, "formation_energy_eV_per_atom": -3.321, "structure_is_from": "the Materials Project"}], "energy_above_that_mixture_meV_per_atom": 42}, "notes_on_the_results": {"notes": ["Through its 9 O, Y1 shares faces with 2 Y and 1 W, edges with 2 Y and 2 W, and corners with 2 Y and 3 W. Through its 9 O, Y2 shares faces with 2 Y and 1 W, edges with 1 Y and 2 W, and corners with 2 Y and 4 W. Through its 6 O, W1 shares faces with 2 Y, an edge with 1 Y, and corners with 3 Y and 2 W (W–O–W 127 to 134°). Through its 5 O, W2 shares edges with 3 Y, and corners with 4 Y and 2 W (W–O–W 127 to 134°).", "Learned potentials relaxed some other structures of this formula and put them higher, and DFT didn't calculate them, so one may still be lower. The nearest are in space groups Pbcn and C222_1, and are estimated to lie about 20 and 30 meV per atom higher.", "No moments survive from a start with parallel spins.", "The band gap is direct, at the zone-boundary point k = (0, 0, 0.5). Here k is in the reciprocal axes of the conventional cell."]}, "run_times": {"relaxation_and_ground_state": ["The learned potential PET-MAD, first guess at the structure, which DFT may not use (26 atoms): 23 s on 4 vCPUs (AMD EPYC).", "r²SCAN single point, 2 runs (26 atoms): 11 s (36 k-points, spin-polarised) and 16 s (120 k-points) on 16 vCPUs (AMD EPYC).", "r²SCAN single point (26 atoms, 3×3×3 k-mesh): 13 s on 4 vCPUs (AMD EPYC).", "r²SCAN relaxation (26 atoms, 36 k-points, 7 steps): 17 s on 16 vCPUs (AMD EPYC).", "r²SCAN single point with band energies, 3 runs (26 atoms, 36 k-points): from 9 s (bands at 30 k-points) to 19 s (bands at 126 k-points) on 16 vCPUs (AMD EPYC), summing to 39 s.", "r²SCAN+SOC single point with band energies (26 atoms, 3×3×3 k-mesh, bands at 14 k-points): 23 s on 16 vCPUs (AMD EPYC).", "Together these used 31 vCPU-minutes."]}}